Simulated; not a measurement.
{"formula": "Sr2PdSn2", "space_group": "C2/m", "property": "relaxed structure and formation energy", "method": {"name": "r²SCAN", "program": "dft", "known_error": "On alloys and other crystals with few anions or none in our tests, it missed measured formation enthalpies by 0.05 eV per atom and volumes by 1.5% on average. Its competing phases and elements may have used any of our builds. Put on one zero, their energies agreed within 0.13 meV per atom in nine of ten, but about one magnetic run in fifty ended in another state."}, "notes": ["A learned potential took the relaxation's first steps, and DFT finished it. No distortion of lower symmetry was looked for, except any that an order of spins or orbitals brings, so the crystal may be unstable against one.", "The values with spin–orbit coupling rest on a further run, with no atom moved. All the others leave it out.", "The hull is built from a list of measured and predicted phases of these elements, in the same method. Most of those were relaxed by a learned potential and then loosely by DFT, which in a few left the potential's cell as it was.", "In our tests the cohesive energies of 22 transition metals missed by 0.4 eV per atom on average, and a compound carries its elements' errors in proportion.", "The states at the Fermi level are averaged over about 0.1 eV.", "A label such as Sr1 counts that element's sites, in the structure's order.", "The formation energy is relative to fcc Sr (ferromagnetic in r²SCAN, unlike the real metal; the moments lower that metal by about 8 meV per Sr atom), fcc Pd (ferromagnetic in r²SCAN, unlike the real metal; the moments lower that metal by about 10 meV per Pd atom) and grey Sn.", "Our list of phases has no other structure of this formula, so none was compared.", "r²SCAN puts grey tin, the reference for Sn, about 0.1 eV per atom too far below white tin, the metal (against the real difference in Mehl et al., arXiv:2010.07168). So a metal's formation energy can be about 0.1 eV too high for each Sn atom, as our fit to measured intermetallics also finds, with a wide scatter. That changes its energy above the hull only where elemental Sn is a competing phase."], "structure": {"cell": {"a": 11.661, "b": 4.811, "c": 11.674, "beta": 117.8}, "sites": [["Sr", "4i", 0.0037, 0, 0.3306], ["Sr", "4i", 0.1883, 0, 0.1122], ["Pd", "4i", 0.2769, 0, 0.6491], ["Sn", "4i", 0.3428, 0, 0.4432], ["Sn", "4i", 0.4872, 0, 0.1201]], "relaxed_in": "r²SCAN", "before_relaxation": {"source": "a calculated one from the Alexandria database", "space_group": "C2/m", "cell": {"a": 11.7, "b": 4.833, "c": 11.722, "beta": 117.72}, "sites": [["Sr", "4i", 0.0031, 0, 0.3304], ["Sr", "4i", 0.1884, 0, 0.1125], ["Pd", "4i", 0.2772, 0, 0.6514], ["Sn", "4i", 0.3433, 0, 0.4444], ["Sn", "4i", 0.4865, 0, 0.1203]]}}, "values": {"formation_energy_eV_per_atom": -0.774, "energy_above_hull_meV_per_atom": 29, "cohesive_energy_eV_per_atom": 3.62, "band_gap_eV": 0.0, "states_at_fermi_level_per_eV_per_atom": 0.48, "unenhanced_sommerfeld_coefficient_mJ_per_K2_per_mol_of_atoms": 1.13, "density_g_per_cm3": 5.95, "volume_Å3_per_atom": 28.96, "magnetic_order": "none", "formation_energy_with_spin_orbit_eV_per_atom": -0.774, "band_gap_with_spin_orbit_eV": 0.0, "states_at_fermi_level_with_spin_orbit_per_eV_per_atom": 0.48, "dimensions_of_bonding": 3, "is_polar": false, "nearest_neighbours_Å": {"Pd–Sn": 2.74, "Sr–Sn": 3.38}, "neighbours": {"Sr1": "7 Sn at 3.38 to 3.65 Å, 4 Pd (1 at 3.39, 2 at 3.44 and 1 at 3.60 Å) and 4 Sr (1 at 4.00, 1 at 4.03 and 2 at 4.13 Å)", "Sr2": "6 Sn at 3.39 to 3.49 Å, 2 Pd at 3.56 Å and 6 Sr at 3.93 to 4.27 Å", "Pd": "4 Sn (2 at 2.74, 1 at 2.81 and 1 at 2.84 Å) and 6 Sr at 3.39 to 3.60 Å", "Sn1": "3 Pd (2 at 2.74 and 1 at 2.84 Å), 1 Sn at 3.27 Å and 6 Sr at 3.40 to 3.65 Å", "Sn2": "1 Pd at 2.81 Å, 1 Sn at 2.96 Å (Pd–Sn–Sn 115°) and 7 Sr at 3.38 to 3.49 Å"}, "lowest_mixture_of_other_formulas": [{"formula": "SrPdSn", "space_group": "P2_1/c", "share_of_atoms": 0.6, "formation_energy_eV_per_atom": -0.808, "structure_is_from": "Alexandria"}, {"formula": "SrSn", "space_group": "Cmcm", "share_of_atoms": 0.4, "formation_energy_eV_per_atom": -0.795, "structure_is_from": "the Materials Project"}], "energy_above_that_mixture_meV_per_atom": 29}, "notes_on_the_results": {"notes": ["The relaxed crystal is itself among the listed phases, one from Alexandria.", "No moments survive from a start with parallel spins."]}, "run_times": {"relaxation_and_ground_state": ["The learned potential PET-MAD, first guess at the structure, which DFT may not use (10 atoms): 12 s on 4 vCPUs (AMD EPYC).", "r²SCAN single point, 2 runs (10 atoms): 16 s (120 k-points, light settings) and 21 s (40 k-points, spin-polarised) on 4 vCPUs (AMD EPYC).", "r²SCAN single point, 2 runs (10 atoms): 11 s (120 k-points, spin-polarised, light settings) and 12 s (300 k-points) on 16 vCPUs (AMD EPYC).", "r²SCAN relaxation (10 atoms, 128 k-points, 6 steps): 18 s on 16 vCPUs (AMD EPYC).", "r²SCAN single point with band energies (10 atoms, 192 k-points, bands at 270 k-points): 17 s on 16 vCPUs (AMD EPYC).", "r²SCAN single point with density of states (10 atoms, 100 k-points, 800-point k-mesh for the density of states): 13 s on 16 vCPUs (AMD EPYC).", "r²SCAN+SOC single point with density of states (10 atoms, 100 k-points, 800-point k-mesh for the density of states): 53 s on 16 vCPUs (AMD EPYC).", "Together these used 36 vCPU-minutes."]}}